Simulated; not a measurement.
{"formula": "Cr2(SO4)3", "space_group": "R-3", "property": "orbital make-up of the electronic states", "method": {"name": "r²SCAN+U (U = 1 eV on Cr), with Löwdin's projections of the states", "program": "our DFT code", "known_error": "In our tests on eleven compounds of Cr to Ni, VASP's U, which acts on other orbitals than our DFT code's, gave the d states 1 to 9 points more of the valence edge, in one made the lowest empty state another band's, and moved the d states' centre up by up to 0.4 eV and the anion's p down by up to 0.6 in the five where those were compared, while another choice of orbitals often changes a share by 10 to 60% of itself."}, "notes": ["Our DFT code projects the states on free atoms' orbitals, made orthogonal by Löwdin's method, and our own script averages over energy, so counts and shares are approximate.", "A shell's centre is the mean energy of the middle 80% of its filled states, over all its element's atoms, and its marks are the means around their 10% and 90% points. Its count includes its share of the bonds, so a formally empty shell has one too.", "What a shell has below the lowest energy that is counted, as in the 2s bands of N, O and F, is left out, so its count can be short.", "Energies are from the valence-band top, and states are counted down to −12 eV. A shell may have gaps between its marks, so its centre is a mean and needn't be a level. Weight in a distant band can pull a mark far out, and the centre too.", "The U lowers the filled states of the shell that it acts on and raises the empty ones, so these figures depend on its size.", "The shares of the highest filled and the lowest empty state are means over any states that are degenerate with them. Those within 0.3 eV can differ, since a flatter band nearby can outweigh that state.", "The rest of the states lies in shells that aren't named, such as most elements' outer s, or in no orbital, as between the atoms. Most metals' empty p shells aren't projected on, so their neighbours' counts and shares take in part of that weight.", "The remaining notes are on the crystal's structure and ground state.", "In our tests on oxides, the gap in r²SCAN with a U missed measured ones by 0.5 eV on average, and was about as often too wide as too narrow.", "r²SCAN+U can choose the wrong magnetic order, or give one to a crystal that really has none."], "values": {"filled_shells": {"Cr 3d": {"electrons_per_atom": 4.0, "centre_eV": -2.23, "lower_mark_eV": -6.6, "upper_mark_eV": -0.2}, "S 3p": {"electrons_per_atom": 1.2, "centre_eV": -6.78, "lower_mark_eV": -7.7, "upper_mark_eV": -3.3}, "O 2p": {"electrons_per_atom": 4.9, "centre_eV": -3.5, "lower_mark_eV": -7.7, "upper_mark_eV": -0.8}}, "shares_within_0.3_eV_of_the_valence_band_top_percent": {"O 2p": 53, "Cr 3d": 43, "S 3p": 1, "the rest": 3}, "shares_within_0.3_eV_of_the_conduction_band_bottom_percent": {"Cr 3d": 70, "O 2p": 14, "S 3p": 2, "the rest": 14}, "shares_of_the_highest_filled_state_percent": {"O 2p": 55, "Cr 3d": 41, "S 3p": 1, "the rest": 3}, "shares_of_the_lowest_empty_state_percent": {"Cr 3d": 70, "O 2p": 13, "S 3p": 2, "the rest": 15}}, "structure": {"cell": {"a": 8.139, "c": 22.098}, "sites": [["Cr", "6c", 0, 0, 0.1439], ["Cr", "6c", 0, 0, 0.3484], ["S", "18f", 0.0023, 0.2907, 0.7493], ["O", "18f", 0.0086, 0.8022, 0.1926], ["O", "18f", 0.0373, 0.2071, 0.0889], ["O", "18f", 0.0865, 0.2268, 0.7018], ["O", "18f", 0.0869, 0.2293, 0.4]], "relaxed_in": "r²SCAN+U (U = 1 eV on Cr)", "starting_structure": "a measured one from the Crystallography Open Database"}, "ground_state": {"method": "r²SCAN+U", "program": "our DFT code", "energy_above_hull_meV_per_atom": 0, "magnetic_order": "antiferromagnetic"}, "run_times": {"this_property": ["Our DFT code, r²SCAN+U single point with density of states (34 atoms, 4×4×4 k-mesh, 9×9×9 k-mesh for the density of states, spin-polarised): 3.5 min on 16 vCPUs (AMD EPYC)."]}}